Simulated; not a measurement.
{"formula": "Li2NiCoF6", "space_group": "R3", "property": "magnetic ordering temperature, exchange couplings and magnons", "method": {"name": "r²SCAN+U (U = 2.4 eV on Ni and 2.3 eV on Co) fit to collinear orders' energies, with a classical Monte Carlo", "program": "The DFT code and UppASD 6.0.2", "known_error": "On oxides and fluorides with a U it was mostly too low, and came within a quarter of the measured ordering temperature for 7 of 9 in our first test but only 1 of 11 in a second, where it gave 0.1 to 2 times the measured one, and it was far too high for a ferromagnetic iodide."}, "notes": ["The couplings are from the energies of collinear orders, with the relaxed crystal held. 14 runs were made, in cells of up to 20 atoms. The k-meshes have 49 to 98 points.", "In a ferrimagnet the Curie–Weiss temperature describes only the susceptibility far above the transition, and says little about the transition itself.", "The magnons are from linear spin-wave theory without anisotropy.", "The Curie–Weiss temperature is much rougher than an ordering temperature, and can have the wrong sign where couplings compete.", "A coupling's neighbours are the number of such pairs that an atom of its first site has, on average.", "With a U the couplings and magnons may still be too strong. Classical spins order too low, which can hide that in the temperature.", "The remaining notes are on the crystal's structure and ground state.", "In our tests on five chlorides and bromides, the gap in r²SCAN with a U was up to 1.5 eV too narrow. We have tested no fluoride, whose gap may be several eV too narrow.", "r²SCAN+U can choose the wrong magnetic order, or give one to a crystal that really has none."], "structure": {"cell": {"a": 5.066, "c": 13.758}, "sites": [["Li", "3a", 0, 0, 0], ["Li", "3a", 0, 0, 0.4979], ["Ni", "3a", 0, 0, 0.7031], ["Co", "3a", 0, 0, 0.2065], ["F", "9b", 0.0228, 0.6702, 0.7755], ["F", "9b", 0.0234, 0.3608, 0.2761]], "relaxed_in": "r²SCAN+U (U = 2.4 eV on Ni and 2.3 eV on Co)", "starting_structure": "a calculated one from the Alexandria database"}, "values": {"curie_temperature_K": 43, "mean_field_temperature_K": 61, "curie_weiss_temperature_K": -56, "model_keeps_the_order": true, "magnon_bandwidth_meV": 16, "spin_wave_stiffness_meV_Å2": 139, "exchange_stiffness_pJ_per_m": 0.55, "mean_spins_with_what_they_induce_μB": {"Ni": 2.0, "Co": 3.0}, "chief_couplings": [{"pair": "Ni–Co", "distance_Å": 3.69, "neighbours": 3, "spins": "opposed", "J_meV": -3.29}, {"pair": "Ni–Co", "distance_Å": 3.75, "neighbours": 3, "spins": "opposed", "J_meV": -1.96}, {"pair": "Ni–Ni", "distance_Å": 5.44, "neighbours": 6, "spins": "parallel", "J_meV": -0.02}]}, "ground_state": {"method": "r²SCAN+U", "program": "dft", "energy_above_hull_meV_per_atom": 14, "magnetic_order": "ferrimagnetic"}, "notes_on_the_results": {"notes": ["They are fitted to E = −Σ J e·e over pairs of unit vectors, so a positive J favours parallel spins. There are 7 couplings, out to 6.3 Å, which take in those of longer bonds. Of the couplings, 4 are too small to tell from none, and taken as none. The fit misses the energies by 0.02 meV per spin, where those energies span 16 meV per spin.", "All of one atom's couplings add up to: Ni +15.7, Co +15.7 meV. In such a sum each counts as positive where it favours this order. In the model, parallel spins lie 16 meV per spin above this order, with the structure held.", "In the model this order is stable against every small turn, so no spiral, canting or other order lies lower.", "With the same couplings, quantum spins that all had one S would have mean-field and Curie–Weiss temperatures (S + 1)/S times as large as these classical ones. But the model's moments differ in size, and if the real spins do too, no such factor holds."]}, "run_times": {"this_property": ["r²SCAN+U single point, 7 runs (spin-polarised): from 20 s (10 atoms, 98 k-points) to 40 s (20 atoms, 49 k-points) on 4 vCPUs (Intel Xeon), summing to 3.5 min.", "r²SCAN+U single point, 7 runs (20 atoms, spin-polarised): from 8 s to 39 s (both of those: 54 k-points) on 16 vCPUs, summing to 2.6 min.", "UppASD, classical Heisenberg Monte Carlo temperature scan with the model's ground state and spin waves (2 spins and 9 couplings per cell, supercells of some thousands of spins): 24 s on 16 vCPUs (AMD EPYC).", "Together these used 62 vCPU-minutes."]}}